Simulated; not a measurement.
{"formula": "RbLi3Zn4F12", "space_group": "Im-3", "property": "band gap", "method": {"name": "HSE06, without phonons or spin–orbit coupling, but for the values that name the coupling", "program": "dft"}, "structure": {"cell": {"a": 7.642}, "sites": [["Rb", "2a", 0, 0, 0], ["Li", "6b", 0, 0.5, 0.5], ["Zn", "8c", 0.25, 0.25, 0.25], ["F", "24g", 0, 0.1822, 0.3152]], "relaxed_in": "r²SCAN", "starting_structure": "a calculated one from the Alexandria database"}, "values": {"band_gap_eV": 6.73, "gap_type": "indirect", "valence_top_at": "H", "conduction_bottom_at": "Γ", "least_direct_gap_eV": 6.78, "least_direct_gap_at": "Γ", "band_gap_with_spin_orbit_eV": 6.73}, "ground_state": {"method": "r²SCAN", "program": "dft", "energy_above_hull_meV_per_atom": 44, "band_gap_eV": 4.97, "magnetic_order": "none"}, "notes_on_the_results": {"notes": ["Spin–orbit coupling doesn't change the gap in r²SCAN on this structure, and so is taken not to change HSE06's."], "on_the_method": {"known_error": "In our tests on 19 halides to which it gave over 6 eV, HSE06 was 2 eV narrower than the measured gap on average."}}, "run_times": {"this_property": ["HSE06 single point with band energies (20 atoms, 3×3×3 k-mesh, bands at 2 k-points): 18 s on 16 vCPUs (Intel Xeon).", "r²SCAN+SOC single point with band energies (20 atoms, 4×4×4 k-mesh, with a search for the band edges over many further k-points): 13 s on 16 vCPUs (Intel Xeon).", "Together these used 8.3 vCPU-minutes.", "Of these, the runs added for a study of the band edges with spin–orbit coupling (methods run: r²SCAN+SOC) used 3.5 vCPU-minutes.", "A calculation may also rest on runs that weren't added for it."]}}